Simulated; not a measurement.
{"formula": "NaPO3NH3", "space_group": "P6_3", "property": "point defect", "of": {"defect": "C on N's site"}, "method": {"name": "HSE06 supercell at one k-point, with the atoms held where r²SCAN left them after a search in PBEsol, and corrected for its size", "program": "VASP 6.6.1, with our DFT code for the band gap and the permittivities, and pydefect 0.10.1 for the correction", "known_error": "Only two deep acceptors' levels were checked, which were 0.06 and 0.13 eV deeper than measured; it binds localised holes less deeply than our study in r²SCAN, by up to 2 eV in the widest gaps."}, "notes": ["Charges from +3 to −1 were calculated, in a supercell of 108 atoms whose images lie 9.9 Å apart. There, at one mean-value k-point, away from Γ, VASP relaxed 16 defect structures with PBEsol, and then, with r²SCAN, the best at each charge that the defect held. A relaxation stops, often at its first step in the second functional, once it is predicted to gain under 4 meV more in the first or 8 meV in the second, and that gain is counted. One that runs out of steps may have up to 50 meV left. The size correction (after Kumagai and Oba) uses a static permittivity of 4.4 to 5.6 by axis.", "Only the nearest neighbours are listed, so longer bonds may be left out.", "The remaining notes are on the crystal's structure and ground state.", "The gap in r²SCAN is typically 20 to 30% too narrow, by our tests."], "caution": "Some of these results are doubtful; see the notes after them.", "values": {"host_band_gap_eV": 7.06, "stable_charges": [1, -1], "transition_levels": [{"charges": "+1/-1", "above_valence_band_eV": 1.86, "below_conduction_band_eV": 5.2}]}, "structure": {"cell": {"a": 5.743, "c": 5.995}, "sites": [["Na", "2a", 0, 0, 0], ["P", "2b", "1/3", "2/3", 0.1901], ["O", "6c", 0.1495, 0.3739, 0.2485], ["N", "2b", "1/3", "2/3", 0.8923], ["H", "6c", 0.1549, 0.6473, 0.8314]], "relaxed_in": "r²SCAN", "starting_structure": "a calculated one from the Materials Project"}, "ground_state": {"method": "r²SCAN", "program": "our DFT code", "energy_above_hull_meV_per_atom": 0, "magnetic_order": "none"}, "notes_on_the_results": {"notes": ["VASP then ran HSE06 on three of the defect's structures and on the perfect cell, with the atoms held. Those are the states that were stable in r²SCAN or might become so, and the hybrid hasn't tested any other charge. The valence-band top is the perfect cell's highest level, moved by r²SCAN's step from its k-point to the true top, and the gap of 7.1 eV is HSE06's by our DFT code.", "As the Fermi level rises through the gap, the defect's charge goes from +1 to −1. (+1/−1) lies 1.86 eV above the valence-band top and 5.20 eV below the conduction-band bottom. It takes more than one electron at once (negative U), and there the charge 0 lies 0.26 eV higher.", "Counting from the valence-band top, the study from r²SCAN's energies, in the same gap, has (+1/0) unsettled at 1.31 eV; (0/−1) at 2.27 eV. That study's energy at a charge of 0 isn't plain r²SCAN's, whose self-interaction tends to spread a carrier. The trapped hole's energy is taken from its orbital, as calculated in the same structure without that carrier.", "At a charge of −1, it has 3 H at 1.08 Å and 1 P at 1.76 Å, where N had 3 H at 1.04 Å and 1 P at 1.79 Å. At a charge of +1, it has 2 H at 1.08 Å and 1 P at 1.70 Å, where N had 3 H at 1.04 Å and 1 P at 1.79 Å (of which 1 H is now 3.01 Å away), and lies 0.4 Å off the site, and one H atom has moved 1.8 Å away from the defect's site.", "At a charge of 0, HSE06 leaves a force of 0.8 eV/Å, net of any in the perfect cell, on an atom of a localised state that misses being stable by 0.26 eV, so that state might gain up to some tenths of an eV by relaxing. With self-interaction taken out, the study in r²SCAN traps a hole 2.27 eV from the valence-band top, at a charge of 0. Methods can differ by half an eV or more on such a carrier, even on one structure.", "HSE06 often makes so wide a gap too narrow, by a few tenths of an eV or, in the widest, by over 2 eV, so levels may lie further from one edge or both than is given, and one just inside the true gap may be missed."]}, "run_times": {"this_property": ["Our DFT code, r²SCAN single point (18 atoms, 4×4×4 k-mesh): 7 s on 4 vCPUs (AMD EPYC).", "Our DFT code, HSE06 single point (18 atoms, 4×4×4 k-mesh): 22 s on 16 vCPUs (AMD EPYC).", "Our DFT code, r²SCAN single point with band energies (18 atoms, 5×5×5 k-mesh, bands at 4 k-points): 12 s on 4 vCPUs (AMD EPYC).", "Our DFT code, r²SCAN DFPT Γ-point phonons, permittivity and Born charges with their ground state (18 atoms, 4×4×4 k-mesh, further k-points of its own for the field's response): 21 s on 16 vCPUs (AMD EPYC).", "pydefect, finite-size charge corrections, 26 runs: 2 to 4 s each on 4 vCPUs, summing to 72 s.", "Its runs, timed or not, include those on the perfect crystal, and the semilocal search for the defect's structures."]}}